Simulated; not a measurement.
{"formula": "SrCaV2O6", "space_group": "Pmc2_1", "property": "magnetic ground state among collinear orders", "method": {"name": "r²SCAN+U (U = 1 eV on V)", "program": "dft", "known_error": "On oxides and halides with a U in our tests, it told rightly whether a magnet has a net moment or is an antiferromagnet in 158 of 184, missed measured ordered moments by 0.3 μB on average, and gave an order to 10 of 11 that really have none. Its competing phases and elements may have used one too. Put on one zero, their energies agreed within 0.13 meV per atom in nine of ten, but about one magnetic run in fifty ended in another state."}, "notes": ["The moments are spins alone, and a site's is that within a sphere whose radius is about 0.4 of its atom's shortest bond.", "A label such as O3 counts that element's sites, in the structure's order.", "A U can give moments to a compound with one d electron that really has none, as it does the metal SrVO₃, and VO₂, whose ions really pair."], "caution": "Some of these results are doubtful; see the notes after them.", "structure": {"cell": {"a": 7.793, "b": 5.37, "c": 5.335}, "sites": [["Sr", "2a", 0, 0.2481, 0], ["Ca", "2b", 0.5, 0.2476, 0.034], ["V", "4c", 0.2547, 0.2485, 0.5128], ["O", "2a", 0, 0.2844, 0.5135], ["O", "2b", 0.5, 0.1979, 0.5042], ["O", "4c", 0.2359, 0.0359, 0.2421], ["O", "4c", 0.2786, 0.4639, 0.7803]], "relaxed_in": "r²SCAN+U (U = 1 eV on V)", "starting_structure": "a calculated one from the Alexandria database"}, "values": {"magnetic_order": "antiferromagnetic", "kind_of_order_is_decided_in_this_method": true, "net_moment_μB_per_formula_unit": 0.0, "site_moments_μB": {"V": [0.75, -0.75], "O3": [0.04, -0.04], "O4": [0.04, -0.04]}, "list_of_orders": [{"order": "the ground state's order (spins opposed in none of the V–V pairs at 3.78 Å, 1/3 at 3.80 Å, all at 3.95 Å, none at 5.35 Å and 2/3 at 5.37 Å)", "energy_meV_per_magnetic_atom": -32}, {"order": "spins opposed in all of the V–V pairs at 3.78 Å, 1/3 at 3.80 Å, all at 3.95 Å, none at 5.35 Å and 2/3 at 5.37 Å", "energy_meV_per_magnetic_atom": -23}, {"order": "spins opposed in half of the V–V pairs at 3.78 Å, 2/3 at 3.80 Å, all at 3.95 Å, all at 5.35 Å and 1/3 at 5.37 Å", "energy_meV_per_magnetic_atom": -22}, {"order": "spins opposed in none of the V–V pairs at 3.78 Å, all at 3.80 Å, all at 3.95 Å, none at 5.35 Å and 2/3 at 5.37 Å", "energy_meV_per_magnetic_atom": -21}, {"order": "spins opposed in all of the V–V pairs at 3.78 Å, all at 3.80 Å, all at 3.95 Å, none at 5.35 Å and none at 5.37 Å", "energy_meV_per_magnetic_atom": -14.1}, {"order": "parallel spins", "energy_meV_per_magnetic_atom": 0}]}, "ground_state": {"method": "r²SCAN+U", "program": "dft", "energy_above_hull_meV_per_atom": 30}, "notes_on_the_results": {"notes": ["By their coarse meshes of k-points, the list's energies can be several meV off.", "Spins are parallel out to 3.80 Å, and opposed in all of the V–V pairs at 3.82 Å and in all at 3.97 Å. The spins form alternating (100) layers, 3.8 to 4.0 Å apart. The pairs that O bridges at over 140° are V–O–V at 3.77 Å (164°) and 3.80 Å (163°), all parallel; and V–O–V at 3.82 Å (164°) and 3.97 Å (169°), all opposed.", "This is the lowest state found from 26 collinear starts. The list's distances and energies, per V, are from rougher runs with fewer k-points, on the structure relaxed from parallel spins. With the two compared states relaxed and with the full k-points, this state lies 35 meV per V below parallel spins. The list leaves out further states, from −21 up.", "The electrons with a U may settle in several states, and this is the lowest that a search found in this cell."]}}